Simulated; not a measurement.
{"material": "amorphous Si₇₈Al₂₂ oxynitride with 62% N", "family": "silicate glasses and oxynitrides", "design": {"base": "Si", "second": "Al", "second_percent": 22, "third": null, "third_percent": 0, "fourth": null, "fourth_percent": 0, "nitrogen": 62}, "nominal_atomic_percent": {"Al": 9.01, "N": 36.62, "O": 22.44, "Si": 31.93}, "method": "One cell of this glass, which learned potentials quenched from the melt and DFT then relaxed. One cell's values scatter about the glass's. Springs kept the hot anions from pairing. So fast a quench leaves more disorder than a real glass has, and the composition may really crystallise or unmix. VASP then calculated the cells in r²SCAN+rVV10 at one k-point, without spin. A cell counts as relaxed if no force is over 0.15 eV/Å. A learned potential proposes how the ions follow a strain or a field, and directions in which it slides are pinned. That can leave one cell's modulus a fifth too high. The moduli are Voigt's averages, an upper bound. Neighbours are counted within 1.32 times the cation's usual distance to its three nearest anions, and their means are over the cations. The mean bond length averages each kind of bond's median. The formation energy is from the elements' crystals and molecules, whose runs had their own cutoff and k-meshes, with no correction. The electrons' responses are plain r²SCAN's. The spectrum is of independent electrons on a finer mesh, with the empty bands raised by HSE06's shift. Tauc's line is fitted where α is 30,000 to 200,000 per cm, and no gap is given where it ends well below the cells' lowest transitions. The index is at 633 nm, from ε∞ in a finite field, with that spectrum's dispersion.", "check_against_measurements": {"summary": "Against measurements on dense films and bulk glasses of oxides and oxynitrides, this method's mean error, and its root-mean-square error in a change, were: density 1% low and 5% (45 cases); Young's modulus 18% low and 21% (29 cases); index 1% high and 3% (34 cases); dielectric constant κ 3% low and 37% (76 cases); Tauc gap 13% low and 23% (31 cases, and 1 with no value). Over amorphous materials of all sorts, they were 1% high and 2% for 50 bond lengths, and 1% high and 13% for 53 coordination numbers. No formation energy or thermal conductivity was compared.", "properties": {"density": {"bar": "met", "least_change_taken_as_resolved": "12%"}, "Young's modulus": {"bar": "missed, with an error in a change of 21% (23% among films), against a bar of 11% and 64% for predicting no change", "least_change_taken_as_resolved": "26%"}, "refractive index": {"bar": "missed, with an error in a change of 4.1% among films, against a bar of 3.5% and 19% for predicting no change", "least_change_taken_as_resolved": "7%"}, "dielectric constant κ": {"bar": "missed, with an error in a change of 37% (45% among films), against a bar of 15% and 90% for predicting no change", "least_change_taken_as_resolved": "45%"}, "Tauc gap": {"bar": "missed, with an error in a change of 23%, against a bar of 9% and 39% for predicting no change", "least_change_taken_as_resolved": "26%"}, "mean bond length": {"bar": "missed, with an error in a change of 2.7% among films, against a bar of 2% and 22% for predicting no change", "least_change_taken_as_resolved": "4%"}, "mean coordination number": {"bar": "missed, with an error in a change of 13% (15% among films), against a bar of 10% and 69% for predicting no change", "least_change_taken_as_resolved": "17%"}}}, "atoms_in_the_cell": {"Al": 9, "N": 37, "O": 22, "Si": 32}, "density_g_per_cm3": 3.035, "youngs_modulus_gpa": 219.023, "mean_coordination": 4.049, "mean_bond_length_angstrom": 1.744, "formation_energy_ev_per_atom": -1.749, "static_dielectric_constant": 8.176, "refractive_index": 1.898, "tauc_gap_ev": 5.092, "bulk_modulus_gpa": 153.281, "shear_modulus_gpa": 86.786, "electronic_dielectric_constant": 3.519, "hse06_gap_between_levels_at_gamma_ev": 4.543, "failures": [], "structure_from_the_learned_potential": {"cubic_cell_side_angstrom": 10.332, "positions_angstrom": {"Al": [[3.653, 5.081, 9.626], [4.959, 8.854, 6.365], [9.01, 0.574, 6.903], [1.158, 3.988, 9.728], [0.14, 8.735, 9.369], [7.128, 2.363, 6.747], [6.698, 9.072, 2.976], [9.467, 3.178, 7.606], [4.479, 0.915, 2.984]], "N": [[4.049, 2.276, 4.163], [9.544, 7.359, 10.22], [8.863, 9.135, 7.513], [2.413, 6.114, 6.379], [4.679, 9.127, 10.325], [7.696, 5.735, 4.938], [9.588, 0.157, 9.931], [10.108, 2.743, 0.981], [6.875, 3.001, 4.303], [0.048, 1.849, 6.751], [3.086, 9.875, 2.709], [0.355, 9.331, 5.244], [7.959, 5.046, 0.287], [3.993, 4.344, 7.912], [0.751, 7.794, 7.815], [8.2, 8.807, 4.051], [2.679, 3.568, 0.313], [5.196, 7.884, 3.391], [7.514, 8.586, 1.396], [4.641, 1.797, 9.211], [6.495, 5.142, 2.621], [6.221, 0.445, 3.341], [8.169, 1.74, 8.111], [9.743, 4.257, 9.177], [3.416, 8.971, 5.318], [2.238, 3.846, 5.473], [5.195, 4.294, 0.093], [1.801, 8.892, 0.102], [5.401, 2.423, 6.533], [0.065, 9.132, 2.257], [9.226, 4.067, 3.145], [9.173, 1.147, 3.45], [1.46, 2.704, 3.028], [6.611, 7.996, 6.283], [8.283, 6.313, 7.895], [4.05, 1.919, 1.568], [6.711, 10.31, 9.729]], "O": [[4.849, 9.923, 7.686], [0.667, 5.841, 4.255], [1.929, 1.017, 4.968], [2.424, 7.481, 3.009], [1.856, 5.483, 9.0], [5.672, 6.675, 0.99], [9.275, 7.167, 5.797], [9.213, 6.676, 2.482], [3.876, 5.484, 2.667], [4.789, 4.7, 5.287], [6.708, 7.809, 9.1], [2.86, 2.085, 7.269], [10.182, 4.841, 6.485], [8.043, 3.9, 6.783], [1.118, 2.028, 9.135], [7.729, 2.306, 0.238], [1.551, 0.947, 1.109], [1.145, 5.459, 1.814], [3.184, 6.625, 0.52], [7.754, 0.998, 5.675], [1.79, 10.187, 7.307], [3.37, 7.471, 8.547]], "Si": [[6.382, 5.17, 0.876], [1.698, 9.6, 1.68], [7.575, 4.488, 3.749], [8.908, 5.941, 9.451], [0.303, 1.337, 0.089], [2.444, 2.438, 1.626], [7.775, 7.502, 5.046], [9.132, 7.974, 1.462], [8.591, 5.454, 6.423], [2.028, 6.743, 7.896], [4.41, 2.818, 0.228], [2.424, 2.482, 4.483], [5.235, 3.12, 4.977], [3.568, 8.527, 3.642], [5.105, 0.131, 9.186], [1.438, 1.446, 7.537], [7.573, 7.916, 7.736], [9.682, 9.685, 3.764], [10.206, 5.498, 2.902], [6.439, 8.746, 0.078], [10.095, 8.362, 6.585], [4.296, 2.651, 7.759], [8.029, 0.966, 9.6], [3.291, 8.168, 10.062], [7.471, 1.352, 4.052], [10.041, 2.546, 2.786], [1.2, 5.153, 5.593], [2.583, 6.212, 2.027], [3.512, 4.766, 6.324], [1.976, 9.909, 5.667], [5.295, 6.365, 2.626], [8.765, 3.554, 0.167]]}}, "structure_relaxed_by_dft": {"cubic_cell_side_angstrom": 10.325, "positions_angstrom": {"Al": [[3.643, 5.09, 9.614], [4.954, 8.846, 6.366], [8.997, 0.583, 6.914], [1.164, 3.975, 9.701], [0.138, 8.736, 9.367], [7.123, 2.371, 6.743], [6.692, 9.063, 2.978], [9.462, 3.183, 7.599], [4.483, 0.917, 2.976]], "N": [[4.046, 2.278, 4.148], [9.528, 7.361, 10.213], [8.848, 9.136, 7.507], [2.412, 6.117, 6.368], [4.675, 9.116, 10.314], [7.7, 5.73, 4.932], [9.584, 0.159, 9.925], [10.113, 2.742, 0.974], [6.875, 2.997, 4.302], [0.043, 1.844, 6.754], [3.088, 9.862, 2.706], [0.357, 9.317, 5.241], [7.954, 5.044, 0.285], [3.996, 4.346, 7.903], [0.752, 7.794, 7.816], [8.195, 8.791, 4.052], [2.678, 3.575, 0.311], [5.191, 7.876, 3.388], [7.503, 8.577, 1.402], [4.644, 1.799, 9.208], [6.494, 5.142, 2.61], [6.217, 0.441, 3.345], [8.154, 1.76, 8.12], [9.734, 4.254, 9.171], [3.41, 8.955, 5.32], [2.237, 3.846, 5.464], [5.189, 4.301, 0.081], [1.802, 8.893, 0.099], [5.395, 2.403, 6.518], [0.068, 9.13, 2.255], [9.207, 4.059, 3.128], [9.162, 1.143, 3.447], [1.456, 2.688, 3.023], [6.597, 7.982, 6.28], [8.278, 6.306, 7.89], [4.049, 1.914, 1.56], [6.709, 10.3, 9.731]], "O": [[4.851, 9.924, 7.68], [0.644, 5.828, 4.255], [1.93, 1.014, 4.971], [2.42, 7.469, 3.008], [1.85, 5.474, 8.98], [5.667, 6.682, 0.981], [9.265, 7.16, 5.811], [9.206, 6.676, 2.48], [3.87, 5.471, 2.664], [4.786, 4.692, 5.276], [6.712, 7.795, 9.1], [2.863, 2.096, 7.27], [10.184, 4.829, 6.494], [8.044, 3.898, 6.764], [1.124, 2.038, 9.124], [7.726, 2.303, 0.265], [1.561, 0.952, 1.101], [1.135, 5.446, 1.811], [3.17, 6.617, 0.52], [7.75, 0.997, 5.68], [1.796, 10.182, 7.309], [3.375, 7.451, 8.546]], "Si": [[6.375, 5.172, 0.866], [1.702, 9.593, 1.679], [7.564, 4.485, 3.744], [8.898, 5.944, 9.444], [0.309, 1.338, 0.085], [2.448, 2.444, 1.622], [7.763, 7.495, 5.048], [9.12, 7.974, 1.461], [8.592, 5.456, 6.417], [2.025, 6.742, 7.886], [4.408, 2.823, 0.229], [2.422, 2.478, 4.477], [5.233, 3.108, 4.968], [3.565, 8.515, 3.644], [5.103, 0.133, 9.185], [1.443, 1.45, 7.521], [7.565, 7.909, 7.731], [9.673, 9.671, 3.763], [10.186, 5.488, 2.895], [6.43, 8.731, 0.084], [10.088, 8.362, 6.588], [4.304, 2.653, 7.755], [8.022, 0.968, 9.603], [3.285, 8.161, 10.055], [7.466, 1.345, 4.056], [10.031, 2.539, 2.778], [1.203, 5.151, 5.587], [2.575, 6.195, 2.028], [3.512, 4.771, 6.318], [1.974, 9.894, 5.665], [5.287, 6.357, 2.62], [8.763, 3.553, 0.172]]}}, "run_times": ["melt and quench on the learned potential PET-MAD-S 1.6 (with VASP's single points, to correct its pressure), 6 runs (98 to 103 atoms): 5,755 to 8,914 s each on 4 vCPUs (AMD EPYC).", "r²SCAN+rVV10 relaxation in VASP, 6 runs (98 to 103 atoms): 141 to 464 s each on 16 vCPUs (AMD EPYC, Intel Xeon).", "r²SCAN response to a field in VASP, 4 runs (100 to 103 atoms): 812 to 1,146 s each on 16 vCPUs (AMD EPYC).", "r²SCAN+rVV10 force constants in VASP, 4 runs (100 to 103 atoms): 398 to 527 s each on 16 vCPUs (AMD EPYC, Intel Xeon).", "r²SCAN+rVV10 elastic constants in VASP, 6 runs (98 to 103 atoms): 512 to 840 s each on 16 vCPUs (AMD EPYC, Intel Xeon).", "HSE06 levels in VASP, 4 runs (100 to 103 atoms): 141 to 181 s each on 16 vCPUs (AMD EPYC).", "r²SCAN optical spectrum in VASP, 4 runs (100 to 103 atoms): 244 to 407 s each on 16 vCPUs (AMD EPYC, Intel Xeon)."]}